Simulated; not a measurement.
{"formula": "Hf4CoPt", "space_group": "I422", "property": "orbital make-up of the electronic states", "method": {"name": "r²SCAN, with Löwdin's projections of the states", "program": "our DFT code", "known_error": "In our tests on 61 crystals, our DFT code and VASP agreed within 0.05 eV on a centre and 1 point on a share nine times in ten, but another choice of orbitals often changes a share by 10 to 60% of itself, and typically moves a centre by 0.1 eV, or by 0.3 for an early metal's d and 0.7 for a metal's p."}, "notes": ["Our DFT code projects the states on free atoms' orbitals, made orthogonal by Löwdin's method, and our own script averages over energy, so counts and shares are approximate.", "A shell's centre is the mean energy of the middle 80% of its filled states, over all its element's atoms, and its marks are the means around their 10% and 90% points. Its count includes its share of the bonds, so a formally empty shell has one too.", "Energies are from the Fermi level, and states are counted down to −12 eV, or −17 for Hf 5d. A shell may have gaps between its marks, so its centre is a mean and needn't be a level. Weight in a distant band can pull a mark far out, and the centre too.", "Densities of states are of both spins, and are converged to about 5%, except beside narrow peaks and in dips. Those at the Fermi level are averaged over about 0.1 eV, so beside a steep edge they take in its tail.", "The rest of the states lies in shells that aren't named, such as most elements' outer s, or in no orbital, as between the atoms. Most metals' empty p shells aren't projected on, so their neighbours' counts and shares take in part of that weight.", "These states are calculated without spin–orbit coupling, which would split Hf 5d and Pt 5d.", "The remaining notes are on the crystal's structure and ground state.", "r²SCAN puts the magnetic metals Cr, Fe and Co too low in energy beside many of their compounds, so one that has been made can seem unstable, most of all where that element is among its competing phases.", "r²SCAN can give a metal moments that are too large, or that the real one lacks, and can choose the wrong order."], "structure": {"cell": {"a": 6.442, "c": 5.484}, "sites": [["Hf", "8j", 0.168, 0.668, 0.25], ["Co", "2a", 0, 0, 0], ["Pt", "2b", 0, 0, 0.5]], "relaxed_in": "r²SCAN", "starting_structure": "a calculated one, made by putting other elements into a structure from the Materials Project or the Crystallography Open Database and relaxing it with the learned potential PET-OMat"}, "values": {"filled_shells": {"Hf 5d": {"electrons_per_atom": 3.0, "centre_eV": -1.91, "lower_mark_eV": -5.0, "upper_mark_eV": -0.3}, "Co 3d": {"electrons_per_atom": 7.8, "centre_eV": -2.06, "lower_mark_eV": -3.3, "upper_mark_eV": -1.0}, "Pt 5d": {"electrons_per_atom": 8.7, "centre_eV": -4.81, "lower_mark_eV": -5.4, "upper_mark_eV": -3.0}}, "states_at_the_fermi_level_per_eV_per_atom": 0.75, "mean_states_per_eV_per_atom_in_ranges_from_the_fermi_level": {"−1.5 to 0 eV": 1.02, "−0.3 to 0 eV": 0.85, "0 to 0.3 eV": 0.99, "0 to 1.5 eV": 0.93}, "shares_at_the_fermi_level_percent": {"Hf 5d": 74, "Co 3d": 11, "Pt 5d": 3, "the rest": 11}, "states_at_the_fermi_level_per_eV_per_atom_of_its_element": {"Hf 5d": 0.83, "Co 3d": 0.52, "Pt 5d": 0.15}}, "ground_state": {"method": "r²SCAN", "program": "our DFT code", "energy_above_hull_meV_per_atom": 70, "magnetic_order": "antiferromagnetic"}, "notes_on_the_results": {"notes": ["Within 1.5 eV of the Fermi level the density of states, per eV and atom and averaged over about 0.1 eV, is highest (1.38) at −0.40 eV. Within 1.5 eV of the Fermi level it is lowest (0.69) at +1.30 eV."]}, "run_times": {"this_property": ["Our DFT code, r²SCAN single point with density of states (24 atoms, 6×6×6 k-mesh, 10×10×10 k-mesh for the density of states, spin-polarised): 9.6 min on 16 vCPUs (AMD EPYC)."]}}